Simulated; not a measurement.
{"formula": "CaYZn", "space_group": "I4mm", "property": "Bader charges", "method": {"name": "r²SCAN, with Bader's analysis of the density", "program": "our DFT code", "known_error": "In our tests on over 100 crystals, our DFT code's and VASP's mean charges of an element differed by 0.01 e in the median, and by about 0.3 e at most, in perchlorates, where our DFT code's match a calculation with all the electrons."}, "notes": ["A Bader charge is not an oxidation state: in a salt it's usually smaller, and in an alloy it also counts how the atoms share the space.", "Our own script averages the atoms' charges, and gives any maximum of the density on a bond between two like atoms of a non-metal or metalloid to those atoms.", "Electrons between the atoms, as in an electride, count as an atom's unless the density has a maximum there."], "structure": {"cell": {"a": 3.606, "c": 13.032}, "sites": [["Ca", "2a", 0, 0, 0], ["Y", "2a", 0, 0, 0.2711], ["Zn", "2a", 0, 0, 0.6474]], "relaxed_in": "r²SCAN", "starting_structure": "a calculated one from the Alexandria database"}, "values": {"mean_charges_e": {"Ca": 1.21, "Y": 0.65, "Zn": -1.86}, "mean_basin_volumes_Å3": {"Ca": 17.6, "Y": 31.2, "Zn": 35.9}}, "ground_state": {"method": "r²SCAN", "program": "our DFT code", "energy_above_hull_meV_per_atom": 75, "magnetic_order": "none"}, "run_times": {"this_property": ["Our DFT code, r²SCAN single point with Bader charges (3 atoms, 2,700 k-points): 22 s on 4 vCPUs (AMD EPYC)."]}}